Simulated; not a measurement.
{"property": "core-level binding energies and their shifts (XPS)", "surface": "amorphous SiO₂ with 4.1 OH per nm²", "species": "What this step leaves on the surface.", "step": "Co-reactant's ligand exchange, on amorphous SiO₂ with 4.1 OH per nm²: first Si₂Cl₆ binds at O–H and loses Cl as HCl; and in this step H₂O replaces the grafted group's Cl with OH, releasing HCl", "equation": "O–Si(SiCl₃)Cl₂* + H₂O → O–Si(SiCl₃)Cl(OH)* + HCl", "notation": "A star marks what is bound to the surface. The atoms before a grafted atom count the surface's hydrogens that its ligands have taken, and it may be bonded to more. SiCl₃ is trichlorosilyl.", "molecules": ["Si₂Cl₆, hexachlorodisilane (HCDS)", "H₂O, water", "HCl, hydrogen chloride"], "structure_from": "r²SCAN+rVV10 in our DFT code relaxed it, after a search with a learned potential. In that functional the step's energy is -0.28 eV, where a negative one is downhill. That doesn't show that the step occurs, and the product may have lower forms.", "series": ["Core levels after a step on several surfaces: first Si₂Cl₆ binds at X–H and loses Cl as HCl; and in this step H₂O replaces the grafted group's Cl with OH, releasing HCl, changing the surface", "Core levels after a step on amorphous SiO₂ with 4.1 OH per nm²: first a precursor of Si binds at O–H and loses Cl as HCl; and in this step H₂O replaces the grafted group's Cl with OH, releasing HCl, changing the rest of the precursor", "Core levels after a step on amorphous SiO₂ with 4.1 OH per nm²: H₂O replaces one Cl of grafted Si₂Cl₆, changing the number of ligands lost to the surface before"], "slab": "The slab was cut from a glass that the learned potential PET-MAD-S 1.6 quenched from the melt, and that r²SCAN+rVV10 relaxed to zero stress. Its lower part is held, and the cut bonds there are capped with H or OH. That potential chose which silanols to condense, and annealed the top, and r²SCAN+rVV10 then chose among several forms. Here its cell has 61 O, 31 Si, 12 H and 4 Cl in all, on 1.45 nm², which makes 0.69 of the added species per nm². This is one patch of 1.5 nm² of one glass, whose sites differ from each other and from other patches'. It has strained small rings, and hollows about 5 Å deep. The clean face is metastable, as a rearranged form of a slab of 101 atoms lies about 1.6 eV lower in r²SCAN+rVV10.", "definition": "A binding energy is the energy that takes one electron out of that atom's core shell, with the other electrons relaxed and the nuclei held, as in the main line of an X-ray photoelectron spectrum (XPS). It counts from the clean face's vacuum level, with the substrate's own lines held where they are on the clean face, as spectra are aligned in practice. A measured spectrum counts from the sample's Fermi level, and so lies several eV lower, so it's the distances between the lines here, the substrate's included, that compare with one. A shift is this line less the other, so that a positive one is a higher binding energy. Its initial-state part is the change in the depth of the shell's Kohn–Sham level without a hole, and its final-state part is the rest, which is negative where the hole is better screened. Satellites, multiplets and vibrations are left out.", "method": "Plane-wave PAW DFT in VASP 6.6.1, in r²SCAN, HSE06 and PBEsol, all on that one structure, with a cutoff of 450 eV, real-space projectors, Gaussian smearing of 0.05 eV, the Γ point, and the Coulomb kernel cut off across the vacuum. The PAW files are O, Si_GW, H and Cl_GW. Each energy is the difference of two self-consistent total energies, with and without the hole (ΔSCF). The hole is spherical and has no spin, and the rest of the core is frozen. The runs have no spin. The electron leaves the slab. Our own classical correction turns the thin slab, with a hole in every cell, into a thick solid with one hole. It treats the hole as a charge in a layered dielectric (after Komsa and Pasquarello, Phys. Rev. Lett. 110, 095505, 2013), whose permittivity is the slab's own answer to a field in r²SCAN. With a hole the bands' fillings are held, with few or no empty bands, so VASP's warnings of too few bands and of their order are expected. The energy is minimised until a step gains under 3 meV, or for at most 16 steps (twice, if those still gain over 30), in PBEsol from the ground state's orbitals, and then in each other functional from the last one's. That aims at the state which grows out of the ground state, though where the hole pulls an empty level down, electrons can drift into it. Charges are Bader's, from critic2, and count the hole's own. They're only a rough guide to a shift, since a hole makes its atom's basin swell, and the border between two atoms of one element moves easily. So a species' gain of Bader electrons overstates what the hole draws from the slab, most of all where its atom is bonded to the surface. A bond here is a distance within about 0.4 Å of the sum of two covalent radii. For H that is 0.3 Å, so a line's fragment may be named without an H that bridges to the surface.", "scale": "The calculation gives only differences, so each functional is made to match one measured line of each element, which no shift depends on: Si 2p3/2 at 107.1 eV in SiH4 gas (our estimate from the 107.3 eV that Ozaki et al., 2016 give for Si 2p, which we take for the doublet's centre); Cl 2p3/2 at 207.39 eV in HCl gas (as given by Beach, 1985); O 1s at 539.9 eV in H2O gas (as given by Ozaki et al., 2016).", "known_errors": "Our lab check was on OH, water and small molecules on oxides, half of them on TiO₂. r²SCAN missed 14 measured shifts between two lines of one element in one sample by 0.30 eV on average, or 11% of their mean size (HSE06 by 0.31 eV and PBEsol by 0.29 eV), and by 1.1 at most, and had the right sign in 14 of the 14 of 0.2 eV or more. It missed 4 distances between lines of unlike elements by 0.34 eV on average, or 0.16% (HSE06 by 0.26 eV and PBEsol by 0.53 eV), and by 0.5 at most. That met our own marks. It had no case like this one, with such a species on this sort of substrate, so these values' errors may be larger. On the molecules by which we chose the PAW files, r²SCAN's shifts differed on average from those of all-electron PySCF, whose whole core relaxes, by 0.18 eV for Si (7%; 6 molecules; 0.11 eV in the final-state part alone), 0.09 eV for Cl (3%; 7 molecules; 0.03 eV in the final-state part alone) and 0.03 eV for O (2%; 8 molecules; 0.05 eV in the final-state part alone). In tests on a few insulators and semiconductors, a line moved by 0.03 eV on average and 0.16 at most with the holes twice as far apart, at the same coverage (21 holes, in PBEsol); by 0.03 eV on average and 0.10 at most with a thicker slab (9 holes, in PBEsol); by 0.01 eV on average and 0.08 at most with a finer k-mesh (15 holes, in PBEsol); by 0.03 eV on average and 0.13 at most with a cutoff of 600 eV and exact projectors (9 holes, in r²SCAN). Between our thin slabs of one compound, the distance of the substrate's own lines from each other varies by up to about 0.4 eV (0.7 in SrTiO₃). No shift of a surface species from a free molecule was checked against measurements, and such a one also has the error of the face's vacuum level. The lines are for this coverage, and include the field of the species in the other cells. In three PBEsol tests outside metals, a quarter of the coverage moved a line by 0.14 to 0.37 eV, or 14 to 27% of the species' change to the vacuum level. A line also depends on its structure: bonds 0.02 Å shorter moved one molecule's Hf 4f by 0.22 eV.", "substrate": {"about": "Its own lines are of a hole on one atom near the clean slab's middle, which is only 5 Å under its outermost atoms, moved by their initial-state shifts to the mean of that element's atoms there.", "binding_energy_eV": {"Si 2p3/2": {"r²SCAN": 108.86, "HSE06": 108.91, "PBEsol": 108.59}, "O 1s": {"r²SCAN": 538.2, "HSE06": 538.17, "PBEsol": 538.16}}, "standard_deviation_of_those_atoms'_levels_in_r²SCAN_eV": {"Si": 0.18, "O": 0.16}, "electronic_permittivity_in_the_slab's_middle_in_r²SCAN": 2.3, "change_of_the_vacuum_level_from_the_clean_face's_in_r²SCAN_eV": 0.3}, "lines": [{"line": "Si 2p3/2", "atom": "Si1", "which_is": "Si in Cl4HOSi2, bonded to O, Cl and Si, and to O of the surface", "atoms_like_it_with_itself": 1, "bond_lengths_ang": {"O": [1.61], "Cl": [2.04], "Si": [2.33], "surface O": [1.63]}, "height_over_the_clean_face's_outermost_heavy_atom_ang": 1.0, "binding_energy_eV": {"r²SCAN": 108.06, "HSE06": 108.17, "PBEsol": 107.89}, "shifts": [{"from": "the substrate's own line", "eV": {"r²SCAN": -0.8, "HSE06": -0.75, "PBEsol": -0.7}, "initial-state_part_in_r²SCAN_eV": -0.41, "final-state_part_in_r²SCAN_eV": -0.39}, {"from": "free Si2Cl6's Si bonded to 3 Cl and Si", "eV": {"r²SCAN": -1.12, "HSE06": -1.13, "PBEsol": -1.16}, "initial-state_part_in_r²SCAN_eV": -0.89, "final-state_part_in_r²SCAN_eV": -0.23}], "in_r²SCAN": {"bader_charge_without_and_with_the_hole_e": [2.61, 1.95], "species'_gain_of_bader_electrons_with_the_hole": 0.21, "correction_for_the_hole's_images_already_included_eV": 2.47}}, {"line": "Cl 2p3/2", "atom": "Cl2", "which_is": "Cl in Cl4HOSi2, bonded to Si", "atoms_like_it_with_itself": 4, "bond_lengths_ang": {"Si": [2.03]}, "height_over_the_clean_face's_outermost_heavy_atom_ang": 1.0, "binding_energy_eV": {"r²SCAN": 205.76, "HSE06": 205.76, "PBEsol": 205.69}, "shifts": [{"from": "free Si2Cl6's Cl bonded to Si", "eV": {"r²SCAN": -0.7, "HSE06": -0.7, "PBEsol": -0.73}, "initial-state_part_in_r²SCAN_eV": -0.17, "final-state_part_in_r²SCAN_eV": -0.53}], "in_r²SCAN": {"bader_charge_without_and_with_the_hole_e": [-0.72, 0.03], "species'_gain_of_bader_electrons_with_the_hole": 0.05, "range_of_the_like_atoms'_initial-state_shifts_from_this_one_eV": [-0.31, 0.28], "correction_for_the_hole's_images_already_included_eV": 2.48}}, {"line": "O 1s", "atom": "O3", "which_is": "O in Cl4HOSi2, bonded to H and Si", "atoms_like_it_with_itself": 1, "bond_lengths_ang": {"H": [0.98], "Si": [1.61]}, "hydrogen_bonds": ["donated to O, 1.86 Å from the H"], "height_over_the_clean_face's_outermost_heavy_atom_ang": 1.0, "binding_energy_eV": {"r²SCAN": 538.13, "HSE06": 538.11, "PBEsol": 538.05}, "shifts": [{"from": "the substrate's own line", "eV": {"r²SCAN": -0.08, "HSE06": -0.06, "PBEsol": -0.11}, "initial-state_part_in_r²SCAN_eV": -0.29, "final-state_part_in_r²SCAN_eV": 0.21}, {"from": "free H2O's O bonded to 2 H", "eV": {"r²SCAN": -1.77, "HSE06": -1.79, "PBEsol": -1.85}, "initial-state_part_in_r²SCAN_eV": 0.56, "final-state_part_in_r²SCAN_eV": -2.33}], "in_r²SCAN": {"bader_charge_without_and_with_the_hole_e": [-1.5, -0.88], "species'_gain_of_bader_electrons_with_the_hole": 0.12, "correction_for_the_hole's_images_already_included_eV": 2.46}}, {"line": "Si 2p3/2", "atom": "Si4", "which_is": "Si in Cl4HOSi2, bonded to 3 Cl and Si", "atoms_like_it_with_itself": 1, "bond_lengths_ang": {"Cl": [2.03, 2.03, 2.07], "Si": [2.33]}, "height_over_the_clean_face's_outermost_heavy_atom_ang": 1.2, "binding_energy_eV": {"r²SCAN": 108.53, "HSE06": 108.65, "PBEsol": 108.36}, "shifts": [{"from": "the substrate's own line", "eV": {"r²SCAN": -0.33, "HSE06": -0.26, "PBEsol": -0.22}, "initial-state_part_in_r²SCAN_eV": 0.3, "final-state_part_in_r²SCAN_eV": -0.63}, {"from": "free Si2Cl6's Si bonded to 3 Cl and Si", "eV": {"r²SCAN": -0.66, "HSE06": -0.65, "PBEsol": -0.69}, "initial-state_part_in_r²SCAN_eV": -0.17, "final-state_part_in_r²SCAN_eV": -0.49}], "in_r²SCAN": {"bader_charge_without_and_with_the_hole_e": [1.94, 1.34], "species'_gain_of_bader_electrons_with_the_hole": 0.08, "correction_for_the_hole's_images_already_included_eV": 2.49}}, {"line": "O 1s", "atom": "O5", "which_is": "surface O bonded to Si, and to Si of the species", "atoms_like_it_with_itself": 1, "bond_lengths_ang": {"Si": [1.61], "species Si": [1.63]}, "height_over_the_clean_face's_outermost_heavy_atom_ang": -0.4, "binding_energy_eV": {"r²SCAN": 538.01, "HSE06": 538.0, "PBEsol": 537.98}, "shifts": [{"from": "the substrate's own line", "eV": {"r²SCAN": -0.19, "HSE06": -0.17, "PBEsol": -0.18}, "initial-state_part_in_r²SCAN_eV": -0.06, "final-state_part_in_r²SCAN_eV": -0.13}], "in_r²SCAN": {"bader_charge_without_and_with_the_hole_e": [-1.62, -0.91], "correction_for_the_hole's_images_already_included_eV": 2.36}}], "agreement_of_the_functionals": {"shifts_whose_sign_they_agree_on": 7, "shifts_whose_sign_they_disagree_on": 0, "other_shifts_within_0.1_eV_of_zero_in_one_or_more": 1, "their_mean_span": "0.06 eV, or 8% of the shifts' mean size"}, "clean_face's_top_atoms'_binding_energies_in_r²SCAN_eV": ["O bonded to H and Si, 0.0 Å deep: 537.80", "O bonded to H and Si, 0.4 Å deep: 538.92", "Si bonded to 4 O, 1.7 Å deep: 108.88", "O bonded to 2 Si, 2.8 Å deep: 538.15"], "structure": {"about": "In Å, with z along the outward normal. The atoms with lines are numbered, and the rest of the species and the slab's nearest atoms follow.", "cell_ang": [[12.048, 0.0, 0.0], [-0.184, 12.041, 0.0], [0.0, 0.0, 24.0]], "atoms": ["Si1 0.00 0.00 0.00", "Cl2 3.48 -0.80 0.02", "O3 -1.02 1.25 0.00", "Si4 2.19 0.77 0.19", "O5 -0.01 -0.80 -1.42", "Cl 2.55 2.02 -1.43", "Cl 2.56 1.81 1.89", "Cl -0.38 -1.34 1.49", "H -1.98 1.12 -0.18", "Si -0.89 -0.90 -2.76", "O -3.63 1.24 -1.02", "H -3.54 2.21 -1.19", "H 0.61 3.31 -1.18", "O -0.62 -2.39 -3.36", "H -1.91 3.48 -1.25", "O -0.47 0.28 -3.78", "O -2.45 -0.66 -2.42", "Si -3.76 0.32 -2.33", "O -2.82 3.62 -1.57", "O -0.13 3.92 -1.31", "O 2.55 3.09 -4.54"]}, "run_times": ["the ground state of a slab in VASP, in PBEsol and then r²SCAN and then HSE06, with its answer to a field (108 atoms): 1,079 s on 16 vCPUs (AMD EPYC).", "a core hole of a slab in VASP, in PBEsol and then r²SCAN and then HSE06, 5 runs (108 atoms): 486 to 669 s each on 16 vCPUs (AMD EPYC, Intel Xeon)."]}